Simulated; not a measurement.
{"material": "amorphous SiO₂/largely crystalline HfO₂ with an oxide layer of 50% Tb and 50% W", "family": "dipole layers between amorphous silica and largely crystalline hafnia", "design": {"dopant": "W", "codopant": "Tb", "share": 50}, "added_cations_1e14_per_cm2": {"Tb": 3.63, "W": 3.63}, "method": "Learned potentials made this structure. NEP89 quenched the two films, and PET-MAD relaxed them, and then, with every mass set to 25 u, melted the middle of the stack at 5000 K, held it at 3200 K for 4.5 ps, cooled it to 1400 K in 9 ps and then to 100 K, and relaxed it. r²SCAN in our DFT code at 500 eV (PAW, Γ point, dipole correction) then relaxed it for up to 12 steps, towards 0.12 eV/Å. Atoms tagged 0 stayed where the potentials put them, and those tagged 2 moved as one body. The undoped stacks' and crystalline oxides' values were calculated beforehand in our DFT code, with the same PAW files. A threshold shift is the vacuum step of a blank, which is the same stack with a layer of HfO₂, less this stack's. The learned potential is poor for open 4f shells, so it melted Y in place of Tb, and only the DFT relaxation tells the two apart. There Tb is trivalent, with its 4f electrons held in the core, so their levels are left out of the gap.", "check_against_measurements": "This method missed its check: for six elements, differences between mean shifts were 0.32 V off, where 0.25 was allowed and predicting no change gives 0.44. That supports a large change's direction, and not its size. The other quantities are unchecked. No measured shift was compared for Tb. No measured shift was compared for W.", "limits": "There is no silicon channel, gate metal or fixed charge, and the layer was put at the interface by hand. The potentials have no explicit long-range electrostatics. PET-MAD's energies favour large dipoles more than r²SCAN's do, so it probably exaggerates differences between layers. The slab's free faces can set its gap. The melt's height is fixed by an assumed volume for each oxide, which the added thickness mostly repeats.", "note": "This is one small glass. Its step scatters from glass to glass by 0.6 to 1.2 V, depending on the layer, so only the mean of many is a prediction. A state's shares are as our DFT code divides it among the atoms, and another division would give other shares.", "caution": "Some of these results are doubtful; see the notes after them.", "zero_of_the_shifts": "The blank only adds HfO₂ to HfO₂, which should shift nothing, yet its vacuum step lies 0.26 ± 0.05 V from that of the stack with no layer, for an unknown cause. So the zero of these shifts is unsure by about that much, and those from the blank were mostly more negative than the measured ones. This layer's mean shift is negative from the blank and positive from the stack with no layer, so the calculation doesn't show which way it moves a threshold.", "threshold_shift_of_all_cells_V": {"mean": -0.208, "standard_error": 0.063, "cells": 125, "mean_from_the_stack_with_no_layer": 0.048}, "r2SCAN": {"vacuum_step_hafnia_less_silica_eV": -1.93, "slab_gap_eV": 3.329, "highest_filled_state_shares": {"Si": 0.02, "O": 0.95, "Hf": 0.01, "W": 0.0, "Tb": 0.02}, "lowest_empty_state_shares": {"Si": 0.0, "O": 0.41, "Hf": 0.04, "W": 0.52, "Tb": 0.02}, "threshold_shift_V": 0.325, "largest_force_left_eV_per_angstrom": 0.45, "dopants": {"Tb": {"effective_coordination_number": 5.78, "oxygen_bond_angstrom": 2.287, "share_of_its_oxygens_on_Si": 0.26, "share_of_its_oxygens_on_Hf": 0.57}, "W": {"effective_coordination_number": 3.98, "oxygen_bond_angstrom": 1.787, "share_of_its_oxygens_on_Si": 0.06, "share_of_its_oxygens_on_Hf": 0.62}}, "Si_O_Si_bridges": 45, "oxygens_on_one_Si": 7, "O_O_bonds": 0}, "structure_from_the_learned_potentials": {"cell_angstrom": [10.5, 10.5, 30.0], "elements": "Si Si O O Si O O Si O Si Si Si O O O O Si Si O O O O Si O O O O O Si O Si O O O O O Si O Si O Si O O O O O O O O O Si O Si Si Si Si O Si O O O O O Si Si O O O O O O Si O Hf O Hf O O O O O O O O O Hf O Hf Hf O O O O O O Hf Hf O Hf Hf O O O O O O Hf Hf O Hf Hf Hf O O Hf O Hf O O Hf O Hf O O Hf Hf O Hf O O O O O O Hf O O O O Hf O Hf O O W O O Tb Tb O Tb O O W O O O W O W O Tb O O O O O O O O", "tags": "01100001000110100010110101011010010101101011100000010111000111101101010122212111112121121221121211112112222111212221222222221211222111221122111111111111111111111111111111", "positions_angstrom": [[4.136, 7.156, 6.325], [8.782, 8.164, 10.816], [8.042, 1.922, 10.922], [8.192, 3.64, 8.643], [0.783, 10.255, 5.977], [3.46, 0.611, 9.009], [5.888, 6.121, 8.543], [3.235, 5.043, 12.349], [10.328, 5.417, 7.922], [1.398, 2.364, 6.47], [1.23, 7.497, 5.896], [10.052, 5.912, 13.698], [3.925, 2.276, 10.955], [1.045, 3.868, 6.046], [7.908, 9.555, 10.551], [9.166, 0.664, 8.842], [3.33, 0.616, 7.401], [4.938, 7.411, 8.94], [8.512, 6.376, 13.948], [4.761, 0.127, 6.862], [6.745, 1.239, 9.096], [0.537, 7.223, 13.64], [5.347, 4.935, 7.521], [2.354, 3.392, 9.417], [4.253, 4.158, 8.43], [7.739, 7.148, 11.562], [7.31, 9.97, 7.078], [3.668, 10.262, 11.37], [3.65, 8.643, 11.639], [4.71, 5.647, 6.206], [7.232, 2.75, 9.67], [0.608, 2.029, 7.851], [0.932, 1.259, 5.341], [1.433, 1.24, 10.422], [3.703, 7.352, 7.884], [4.071, 4.868, 10.972], [5.804, 9.42, 7.146], [5.921, 3.463, 10.208], [0.559, 4.838, 11.039], [8.168, 1.87, 6.696], [1.012, 2.508, 9.431], [9.794, 10.191, 6.573], [3.82, 4.775, 18.672], [2.497, 2.293, 16.986], [0.991, 9.64, 13.911], [0.265, 6.257, 5.452], [1.03, 7.616, 7.525], [5.348, 8.243, 6.078], [2.071, 10.156, 6.995], [5.714, 8.797, 8.65], [7.937, 3.423, 7.07], [0.002, 3.527, 10.218], [8.584, 0.428, 7.32], [3.047, 0.95, 10.503], [3.932, 3.634, 9.902], [0.769, 8.551, 12.726], [6.418, 3.913, 6.893], [10.377, 4.962, 6.359], [2.784, 7.264, 5.468], [4.348, 7.716, 10.482], [2.05, 8.432, 11.748], [9.993, 5.307, 12.168], [7.131, 4.612, 12.484], [0.256, 6.779, 8.69], [7.99, 0.541, 9.964], [9.959, 8.697, 11.797], [2.973, 2.084, 6.772], [9.502, 7.625, 9.416], [0.846, 8.879, 5.126], [1.798, 4.414, 12.016], [8.918, 4.305, 6.115], [7.298, 6.163, 12.871], [3.559, 0.347, 24.81], [10.179, 7.345, 23.347], [6.045, 2.096, 23.047], [3.928, 5.559, 20.654], [6.043, 5.595, 23.054], [10.073, 3.808, 21.17], [2.432, 7.422, 15.718], [4.322, 10.068, 15.717], [7.588, 7.549, 20.902], [0.769, 7.661, 17.989], [0.794, 9.093, 23.054], [2.201, 4.244, 20.862], [0.792, 5.596, 23.06], [3.115, 2.466, 20.878], [6.876, 9.427, 15.083], [2.266, 2.096, 24.439], [1.004, 8.757, 15.712], [8.808, 3.844, 24.815], [8.769, 2.101, 22.851], [0.857, 5.076, 18.305], [2.11, 9.657, 19.946], [3.522, 2.102, 22.855], [4.413, 0.599, 21.079], [10.179, 3.845, 23.344], [9.66, 1.965, 20.576], [4.204, 7.825, 18.773], [5.775, 0.934, 19.368], [5.22, 8.843, 17.394], [6.044, 9.094, 23.052], [10.001, 0.108, 21.236], [4.684, 3.751, 21.247], [3.52, 9.093, 22.858], [3.557, 3.845, 24.813], [8.766, 5.594, 22.858], [2.265, 5.594, 24.444], [0.508, 8.528, 19.71], [2.237, 6.689, 20.096], [4.024, 9.066, 20.484], [2.265, 9.094, 24.442], [8.077, 9.605, 20.874], [8.808, 0.348, 24.805], [8.806, 7.345, 24.817], [7.514, 9.094, 24.44], [4.692, 7.34, 21.289], [10.182, 0.346, 23.338], [6.367, 3.844, 24.865], [3.516, 5.594, 22.857], [7.516, 2.096, 24.435], [3.556, 7.344, 24.812], [4.932, 0.346, 23.34], [6.369, 0.347, 24.865], [1.116, 3.844, 24.871], [0.599, 5.368, 20.241], [7.514, 5.594, 24.442], [8.238, 4.337, 16.754], [4.234, 6.267, 14.657], [1.119, 0.346, 24.865], [1.116, 7.347, 24.874], [6.366, 7.346, 24.867], [0.033, 5.142, 15.012], [9.65, 8.127, 16.055], [3.436, 4.893, 16.143], [4.928, 3.845, 23.34], [8.768, 9.091, 22.857], [4.099, 10.287, 18.501], [8.881, 5.793, 19.107], [0.794, 2.097, 23.052], [4.929, 7.343, 23.341], [4.004, 2.211, 19.033], [2.278, 0.733, 18.362], [10.378, 7.227, 21.06], [6.745, 2.654, 18.594], [3.817, 3.498, 17.284], [7.72, 1.07, 20.39], [4.968, 7.369, 16.143], [8.427, 9.66, 16.974], [9.877, 5.932, 16.871], [9.507, 2.507, 18.616], [2.676, 6.51, 17.745], [4.575, 8.785, 13.071], [7.049, 7.752, 17.952], [7.347, 6.662, 19.403], [9.133, 9.245, 19.172], [1.105, 10.23, 17.136], [5.942, 6.551, 13.682], [8.128, 2.738, 17.484], [5.27, 2.936, 16.554], [5.376, 9.938, 14.298], [6.106, 9.541, 20.193], [5.704, 3.128, 12.43], [0.966, 6.089, 10.031], [6.023, 5.569, 19.699], [3.208, 6.537, 12.947], [5.63, 1.022, 13.572], [6.533, 10.422, 17.759], [1.361, 1.738, 19.896], [8.361, 1.382, 16.361], [4.129, 4.293, 13.515]]}, "structure_after_r2SCAN": {"cell_angstrom": [10.5, 10.5, 30.0], "elements": "Si Si O O Si O O Si O Si Si Si O O O O Si Si O O O O Si O O O O O Si O Si O O O O O Si O Si O Si O O O O O O O O O Si O Si Si Si Si O Si O O O O O Si Si O O O O O O Si O Hf O Hf O O O O O O O O O Hf O Hf Hf O O O O O O Hf Hf O Hf Hf O O O O O O Hf Hf O Hf Hf Hf O O Hf O Hf O O Hf O Hf O O Hf Hf O Hf O O O O O O Hf O O O O Hf O Hf O O W O O Tb Tb O Tb O O W O O O W O W O Tb O O O O O O O O", "tags": "01100001000110100010110101011010010101101011100000010111000111101101010122212111112121121221121211112112222111212221222222221211222111221122111111111111111111111111111111", "positions_angstrom": [[4.136, 7.156, 6.325], [8.735, 8.242, 10.706], [8.04, 1.93, 10.902], [8.192, 3.64, 8.643], [0.783, 10.255, 5.977], [3.46, 0.611, 9.009], [5.888, 6.121, 8.543], [3.2, 5.252, 12.17], [10.328, 5.417, 7.922], [1.398, 2.364, 6.47], [1.23, 7.497, 5.896], [10.115, 5.965, 13.478], [3.927, 2.237, 10.954], [1.045, 3.868, 6.046], [7.786, 9.57, 10.442], [9.166, 0.664, 8.842], [3.33, 0.616, 7.401], [4.938, 7.411, 8.94], [8.611, 6.49, 13.833], [4.761, 0.127, 6.862], [6.73, 1.287, 9.058], [0.59, 7.249, 13.264], [5.347, 4.935, 7.521], [2.352, 3.369, 9.412], [4.253, 4.158, 8.43], [7.763, 7.166, 11.433], [7.31, 9.97, 7.078], [3.713, 10.165, 11.383], [3.527, 8.469, 11.624], [4.71, 5.647, 6.206], [7.227, 2.77, 9.674], [0.608, 2.029, 7.851], [0.932, 1.259, 5.341], [1.462, 1.194, 10.434], [3.703, 7.352, 7.884], [4.072, 4.85, 10.894], [5.804, 9.42, 7.146], [5.919, 3.481, 10.222], [0.531, 4.822, 10.957], [8.168, 1.87, 6.696], [1.036, 2.448, 9.431], [9.794, 10.191, 6.573], [4.248, 5.07, 18.33], [2.794, 2.584, 16.673], [1.023, 9.744, 13.658], [0.265, 6.257, 5.452], [1.03, 7.616, 7.525], [5.348, 8.243, 6.078], [2.071, 10.156, 6.995], [5.714, 8.797, 8.65], [7.937, 3.423, 7.07], [0.02, 3.47, 10.201], [8.584, 0.428, 7.32], [3.08, 0.861, 10.528], [3.931, 3.572, 9.871], [0.709, 8.658, 12.486], [6.418, 3.913, 6.893], [10.377, 4.962, 6.359], [2.784, 7.264, 5.468], [4.364, 7.697, 10.445], [1.901, 8.572, 11.408], [9.894, 5.255, 12.017], [7.116, 4.708, 12.51], [0.256, 6.779, 8.69], [7.954, 0.572, 9.929], [9.826, 8.9, 11.706], [2.973, 2.084, 6.772], [9.512, 7.655, 9.371], [0.846, 8.879, 5.126], [1.775, 4.57, 11.988], [8.918, 4.305, 6.115], [7.376, 6.268, 12.782], [4.02, 0.647, 24.445], [10.64, 7.645, 22.982], [6.506, 2.396, 22.681], [4.39, 5.86, 20.3], [6.504, 5.895, 22.689], [10.512, 4.103, 20.812], [2.546, 7.646, 15.359], [4.353, 10.347, 15.583], [8.006, 7.85, 20.569], [1.15, 8.011, 17.705], [1.255, 9.394, 22.689], [2.635, 4.538, 20.542], [1.253, 5.896, 22.695], [3.528, 2.777, 20.537], [6.865, 9.578, 14.975], [2.727, 2.396, 24.073], [1.253, 9.079, 15.519], [9.269, 4.144, 24.45], [9.23, 2.401, 22.486], [1.293, 5.377, 18.009], [2.505, 9.947, 19.64], [3.982, 2.402, 22.489], [4.846, 0.905, 20.754], [10.64, 4.145, 22.978], [10.079, 2.27, 20.22], [4.642, 8.091, 18.542], [6.158, 1.258, 19.042], [5.578, 9.126, 17.144], [6.505, 9.394, 22.686], [10.417, 0.376, 20.84], [5.125, 4.027, 20.879], [3.981, 9.393, 22.493], [4.018, 4.145, 24.448], [9.227, 5.894, 22.493], [2.726, 5.894, 24.078], [0.831, 8.935, 19.39], [2.695, 6.953, 19.799], [4.416, 9.366, 20.191], [2.726, 9.394, 24.077], [8.426, 9.917, 20.542], [9.269, 0.648, 24.44], [9.267, 7.645, 24.452], [7.975, 9.394, 24.074], [5.152, 7.637, 20.953], [10.643, 0.646, 22.973], [6.828, 4.144, 24.499], [3.977, 5.894, 22.492], [7.977, 2.396, 24.07], [4.017, 7.644, 24.446], [5.393, 0.646, 22.975], [6.83, 0.647, 24.499], [1.577, 4.144, 24.505], [1.054, 5.693, 19.931], [7.975, 5.894, 24.076], [8.578, 4.654, 16.45], [4.292, 6.676, 14.394], [1.58, 0.646, 24.5], [1.577, 7.647, 24.509], [6.827, 7.646, 24.502], [0.226, 5.212, 14.739], [9.946, 8.379, 15.79], [3.601, 5.227, 15.875], [5.389, 4.145, 22.974], [9.229, 9.391, 22.491], [4.474, 10.554, 18.234], [9.289, 6.118, 18.761], [1.255, 2.397, 22.686], [5.39, 7.643, 22.976], [4.357, 2.497, 18.674], [2.665, 1.04, 18.052], [10.814, 7.572, 20.707], [7.07, 2.942, 18.166], [4.095, 3.822, 16.931], [8.098, 1.385, 20.05], [5.012, 7.643, 15.99], [8.712, 9.978, 16.634], [10.286, 6.202, 16.573], [9.856, 2.792, 18.271], [3.085, 6.862, 17.463], [4.409, 8.776, 13.195], [7.406, 8.056, 17.603], [7.755, 6.977, 19.061], [9.432, 9.555, 18.814], [1.385, 10.564, 16.91], [6.046, 6.808, 13.535], [8.495, 3.036, 17.118], [5.509, 3.297, 16.102], [5.357, 10.07, 14.158], [6.499, 9.83, 19.82], [5.616, 3.296, 12.434], [0.979, 6.085, 9.999], [6.471, 5.846, 19.361], [3.243, 6.844, 12.53], [5.608, 1.116, 13.37], [6.852, 10.772, 17.422], [1.743, 2.035, 19.567], [8.702, 1.687, 15.975], [4.082, 4.694, 13.418]]}, "notes_on_the_results": {"known_limit": "Where our DFT code holds a lanthanide's 4f shell in the core, it uses pslibrary's PAW files with an added f projector. That projector was set by agreement with VASP, so a repeat in VASP isn't wholly independent. "}, "run_times": ["melt and quench of 2 cells with the learned potential PET-MAD, 64 runs (170 atoms): 2,822 to 5,839 s each on 4 vCPUs (AMD EPYC, Intel Xeon).", "r²SCAN relaxation in our DFT code, 128 runs (170 atoms): 163 to 1,241 s each on 16 vCPUs (AMD EPYC, Intel Xeon).", "HSE06 single point in our DFT code, 3 runs (170 atoms): 606 to 1,069 s each on 16 vCPUs (AMD EPYC, Intel Xeon)."]}